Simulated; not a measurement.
{"formula": "NbCoRhZn", "space_group": "F-43m", "property": "plasma frequency and Fermi velocity", "method": {"name": "r²SCAN", "program": "The DFT code and BoltzTraP2 26.3.1", "known_error": "In our tests on 28 metals, its plasma frequencies missed the measured ones by 13% in the median and were mostly too high, most of all in the magnets Fe and FeSn, at 1.7 and 2.6 times the measured."}, "notes": ["BoltzTraP2 interpolated the bands from 737 irreducible k-points. The sums over the Fermi surface are at 300 K, without spin–orbit coupling, averaged over magnetic domains. The plasma frequency is Drude's, unscreened. All electrons are taken to have one mean free path λ, which isn't calculated. Correlations that make electrons heavier are left out.", "These are the figures of the magnetic order that is given, and can change much with that order.", "The remaining notes are on the crystal's structure and ground state.", "r²SCAN puts the magnetic metals Cr, Fe and Co too low in energy beside many of their compounds, so one that has been made can seem unstable, most of all where that element is among its competing phases.", "r²SCAN can give a metal moments that are too large, or that the real one lacks, and can choose the wrong order."], "caution": "The crystal's structure or ground state is in some doubt; see the notes after the results.", "structure": {"cell": {"a": 6.066}, "sites": [["Nb", "4a", 0, 0, 0], ["Co", "4c", 0.25, 0.25, 0.25], ["Rh", "4d", 0.75, 0.75, 0.75], ["Zn", "4b", 0.5, 0.5, 0.5]], "relaxed_in": "r²SCAN", "starting_structure": "a calculated one from the Alexandria database"}, "values": {"plasma_frequency_eV": 2.44, "rms_fermi_velocity_1e5_m_per_s": 2.78, "resistivity_times_mean_free_path_1e-16_ohm_m2": 24.8}, "ground_state": {"method": "r²SCAN", "program": "dft", "energy_above_hull_meV_per_atom": 25, "magnetic_order": "antiferromagnetic"}, "notes_on_the_results": {"notes": ["On their own k-mesh, these sums have 0.41 states per eV and atom at the Fermi level.", "The remaining notes are on the crystal's structure and ground state.", "The crystal's relaxation moved far from the starting structure.", "The crystal's relaxation began in space group I-4m2 with 4 atoms in the primitive cell, and ended within 0.03 Å of the higher symmetry of space group F-43m."]}, "run_times": {"this_property": ["r²SCAN single point with band energies, 5 runs (8 atoms, 768 k-points, spin-polarised): from 24 s (bands at 123 k-points) to 42 s (bands at 737 k-points) on 16 vCPUs (AMD EPYC), summing to 2.8 min.", "BoltzTraP2, band interpolation and Boltzmann transport, 3 runs (8 atoms, 12 bands): from 5 s (123 irreducible k-points) to 6 s (737 irreducible k-points) on 4 vCPUs (AMD EPYC), summing to 16 s.", "Together these used 46 vCPU-minutes."]}}